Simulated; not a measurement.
{"formula": "MgGa2O4", "space_group": "R3m", "property": "elastic stiffness", "method": {"name": "r²SCAN, from the stresses under strains of about 1% with the atoms relaxed, at 0 K", "program": "dft", "known_error": "In our tests of r²SCAN on semiconductors and insulators without moments, the bulk modulus was typically 6% from the measured one (167 crystals), and the shear modulus 4%, mostly too high (57)."}, "notes": ["The constants are the independent ones, in Voigt's notation, with x along a and y in the plane of a and b.", "The first three moduli are a polycrystal's, as Hill's means of Reuss's and Voigt's bounds, and they give the sound speeds and the Debye temperature. The hydrostatic bulk modulus is a single crystal's, in the limit of zero pressure. The minimum conductivity is Cahill's estimate of what vibrations alone would carry in the same solid fully disordered, at high temperature, and isn't the crystal's.", "An elastically stable crystal can still have unstable vibrations.", "The remaining notes are on the crystal's structure and ground state.", "The gap in r²SCAN is typically 20 to 30% too narrow, by our tests."], "caution": "The crystal's structure or ground state is in some doubt; see the notes after the results.", "values": {"bulk_modulus_GPa": 187, "shear_modulus_GPa": 89.4, "young_modulus_GPa": 231, "poisson_ratio": 0.29, "elastically_stable": true, "elastic_constants_GPa": {"C11": 337, "C12": 131, "C13": 104, "C33": 332, "C44": 76.7, "C14": 30.8}, "density_g_per_cm3": 5.28, "hydrostatic_bulk_modulus_GPa": 187, "bulk_modulus_bounds_GPa": [187, 187], "shear_modulus_bounds_GPa": [83.1, 95.6], "universal_anisotropy_index": 0.76, "bulk_over_shear_modulus": 2.09, "young_moduli_along_x_y_z_GPa": [249, 249, 286], "linear_compressibilities_along_x_y_z_per_TPa": [1.7, 1.7, 1.94], "longitudinal_sound_speed_km_per_s": 7.62, "transverse_sound_speed_km_per_s": 4.12, "mean_sound_speed_km_per_s": 4.59, "debye_temperature_K": 630, "minimum_lattice_thermal_conductivity_W_per_m_K": 1.9}, "measured": ["Measured on MgGa2O4 (spinel, Fd-3m): bulk modulus 192 GPa (single crystal, 298 K, derived from measured elastic stiffnesses).", "Measured on MgGa2O4 (spinel, Fd-3m): density 5.317 g/cm³ (single crystal, X-ray density).", "Measured on MgGa2O4 (spinel, Fd-3m): density 5.298 g/cm³ (X-ray density)."], "structure": {"cell": {"a": 5.879, "c": 14.365}, "sites": [["Mg", "3a", 0, 0, 0], ["Mg", "3a", 0, 0, 0.377], ["Ga", "3a", 0, 0, 0.6184], ["Ga", "9b", 0.1707, 0.8293, 0.8304], ["O", "3a", 0, 0, 0.2402], ["O", "3a", 0, 0, 0.7531], ["O", "9b", 0.1544, 0.8456, 0.0893], ["O", "9b", 0.1753, 0.8247, 0.5762]], "relaxed_in": "r²SCAN", "starting_structure": "a calculated one from the Materials Project"}, "ground_state": {"method": "r²SCAN", "program": "dft", "energy_above_hull_meV_per_atom": 33, "magnetic_order": "none"}, "notes_on_the_results": {"notes": ["The remaining notes are on the crystal's structure and ground state.", "The crystal lies 33 meV per atom above another structure of this formula, one from OQMD in space group P4_122."]}, "run_times": {"this_property": ["r²SCAN relaxation in a fixed cell for the elastic constants, 4 runs (14 atoms, 5×5×5 k-mesh, 4 steps): 10 to 14 s each on 16 vCPUs (AMD EPYC), summing to 50 s."]}}